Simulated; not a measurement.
{"formula": "Na3HfF7", "space_group": "Cm", "property": "Bader charges", "method": {"name": "r²SCAN, with Bader's analysis of the density", "program": "our DFT code", "known_error": "In our tests on over 100 crystals, our DFT code's and VASP's mean charges of an element differed by 0.01 e in the median, and by about 0.3 e at most, in perchlorates, where our DFT code's match a calculation with all the electrons."}, "notes": ["A Bader charge is not an oxidation state: in a salt it's usually smaller, and in an alloy it also counts how the atoms share the space.", "Our own script averages the atoms' charges, and gives any maximum of the density on a bond between two like atoms of a non-metal or metalloid to those atoms.", "The values leave out spin–orbit coupling.", "The remaining notes are on the crystal's structure and ground state.", "The gap of a halide in r²SCAN is typically 25 to 35% too narrow, by our tests."], "structure": {"cell": {"a": 7.568, "b": 7.704, "c": 6.193, "beta": 124.07}, "sites": [["Na", "2a", 0, 0, 0], ["Na", "4b", 0.0234, 0.2692, 0.5591], ["Hf", "2a", 0.469, 0, 0.0208], ["F", "2a", 0.1396, 0, 0.7593], ["F", "2a", 0.3607, 0, 0.2621], ["F", "2a", 0.662, 0, 0.8855], ["F", "4b", 0.1724, 0.3252, 0.2989], ["F", "4b", 0.3912, 0.2311, 0.8203]], "relaxed_in": "r²SCAN", "starting_structure": "a calculated one from the Materials Project"}, "values": {"mean_charges_e": {"Na": 0.91, "Hf": 2.91, "F": -0.81}, "mean_basin_volumes_Å3": {"Na": 8.5, "Hf": 9.6, "F": 15.8}}, "ground_state": {"method": "r²SCAN", "program": "our DFT code", "energy_above_hull_meV_per_atom": 15, "magnetic_order": "none"}, "notes_on_the_results": {"notes": ["The basins leave out 3% of the cell, where the density is under 0.001 electrons per bohr³."]}, "run_times": {"this_property": ["Our DFT code, r²SCAN single point with Bader charges (11 atoms, 294 k-points): 65 s on 4 vCPUs (Intel Xeon)."]}}